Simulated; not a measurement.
{"subject": "Segregation of Cu in place of Ni to the Σ3 (111)[1-10] symmetric tilt boundary of NiSi2 (fluorite)", "series": ["Guests in place of Ni at the Σ3 (111)[1-10] symmetric tilt boundary of NiSi2 (fluorite), in which the guest changes", "Cu in place of Ni at the grain boundaries of NiSi2 (fluorite), in which the boundary changes"], "method": "Plane-wave PAW r²SCAN, at a cutoff of 480 eV, with no spin–orbit coupling, zero-point energy or entropy. The periodic cell has 210 sites and one guest for every 0.88 nm² of the boundary, 10.1 Å from its images. Its size is fixed, and its second boundary, whose atoms are held, is 16.4 Å away. The learned potential PET-MAD proposed forms at the boundary from 14 starts. r²SCAN relaxed 1 of those forms, mostly the likeliest to be lowest. The perfect crystal, in a cell of 96 sites, was searched likewise. Throughout, the perfect crystal included, the guest replaces one Ni atom. It may prefer another sort of site, which isn't compared here. A guest beside a vacancy wasn't tried, and a large one may lie lower there. Relaxations ran to 0.015 eV/Å, looser than the program's default, on 4 k-points with a Gaussian smearing of 0.25 eV. Each energy is a single point on 21 k-points, at a smearing of 0.15 eV, with a search for lower electronic states, extrapolated to no smearing. In those the program solves a few k-points and interpolates to the rest, which isn't its default, and the search's trials take a coarser mesh. The other cells' meshes are about as dense. The other methods are such single points on r²SCAN's lowest structures, scaled to their own volume of NiSi2: PBEsol (360 eV, lengths × 1.0007) and RPBE (360 eV, lengths × 1.0174). Neighbours are an element's atoms up to 1.25 times as far as its nearest. A segregation energy is a form's energy less that of the guest's lowest form in the perfect crystal, so a negative one means that the boundary binds it. Whether the guest would dissolve or precipitate isn't tested.", "known_errors": "In our tests on 6 cases in conducting compounds, twice the area moved the lowest segregation energy by 0.03 eV on average (3% of the mean size, and at most 0.05 eV), and the change in the work of separation by 0.02 eV on average (2% of the mean size, and at most 0.03 eV). Harder searches on other potentials found a form over 0.05 eV lower, in the bulk or at the boundary, in 1 of 20 random cases, and on the faces in 1 of 20. The wider cells were of NiAl, RuAl and TiN, the searches were in those, ZrN and TaN, and neither had a silicide or an antisite. ", "lab_check": "Too few measurements could be compared to pass or fail our segregation energies in conducting compounds. Against the only one, a loosely measured free energy in NiAl, r²SCAN bound the guest too strongly, by 438% of the measured size.", "clean_boundary": {"method": "r²SCAN", "crystal": "fluorite", "sigma": 3, "disorientation_deg": 60.0, "energy_J_m2": 0.639, "excess_volume_A": 0.82, "work_of_separation_J_m2": 1.59, "roomiest_hole_radius_A": 2.51, "roomiest_hole_radius_in_the_bulk_A": 2.33, "repeat_in_coincidence_cells": 1, "found_by": "A search of 7,980 trials on interatomic potentials, ranked by the learned PET-MAD, varied the grains' slide, the boundary's number of atoms and its repeat, at the crystal's composition. r²SCAN relaxed the lowest candidates, and this is the lowest of those that ended soundly, or the simplest that ties with it."}, "in_the_perfect_crystal": [{"form": "in place of Ni", "r²SCAN": {"site_without_the_guest": {"neighbours": "8 Si at a mean 2.33 Å", "Voronoi_volume_A3": 11.0}, "guest_to_neighbours_A": {"Si": [2.38, 2.38, 2.38, 2.38, 2.38, 2.38, 2.38, 2.38]}, "guest_Voronoi_volume_A3": 11.7, "largest_move_of_the_host_A": 0.05, "guest_Bader_charge_e": -0.67}}], "at_the_boundary": [{"form": "in place of Ni, 2.1 Å from the plane", "such_places_per_nm2": 15.92, "r²SCAN": {"site_without_the_guest": {"neighbours": "7 Si at a mean 2.31 Å", "Voronoi_volume_A3": 12.6}, "guest_to_neighbours_A": {"Si": [2.34, 2.34, 2.34, 2.35, 2.41, 2.41, 2.41]}, "guest_Voronoi_volume_A3": 13.8, "largest_move_of_the_host_A": 0.1, "guest_Bader_charge_e": -0.62, "segregation_energy_eV": -0.77}}], "lowest_form": {"segregation_energy_eV": {"r²SCAN": -0.77, "PBEsol": -0.68, "RPBE": -0.6}, "agreement": "The methods agree on the sign. In r²SCAN, PBEsol and RPBE the boundary binds the guest. They span 0.17 eV, or 22% of the largest."}, "cohesion": {"method": "The cell is parted at the weakest cut that was found for the clean boundary (others may be as weak) by 13 Å of vacuum, with a dipole correction, and relaxed. The change in the work of separation is the guest's energy on the faces less that in its lowest form at the boundary (Rice and Wang's measure), so a positive one strengthens it and a negative one embrittles it. This is ideal brittle parting, with no plasticity, and it matters only as far as the guest gathers there. r²SCAN relaxed 1 of the potential's forms on the faces.", "lab_check": "Too few measurements could be compared to pass or fail our changes to cohesion in conducting compounds. r²SCAN had the right sign for 0 of 2 guests that mechanical tests find to strengthen NiAl's boundaries, or for 2 of 2 with the guest left where the cut finds it. No other compound was checked.", "with_the_guest_in_its_lowest_form_on_or_just_under_either_face": {"form": "in place of Ni, 0.5 Å beneath the outermost plane of a face that ends in Si, though open to the vacuum", "r²SCAN": {"site_without_the_guest": {"neighbours": "7 Si at a mean 2.30 Å"}, "guest_to_neighbours_A": {"Si": [2.35, 2.35, 2.36, 2.36, 2.36, 2.36, 2.44]}, "largest_move_of_the_host_A": 0.12, "guest_Bader_charge_e": -0.57, "change_in_work_function_eV": 0.01, "segregation_energy_eV": -0.42}, "change_in_work_of_separation_eV_per_guest": {"r²SCAN": 0.36, "PBEsol": 0.32, "RPBE": 0.28}, "at_this_coverage": {"r²SCAN": {"J_m2": 0.07, "percent_of_the_clean_work": 4.1}}, "agreement": "The methods agree on the sign. In r²SCAN, PBEsol and RPBE it raises the work of separation of the boundary. They span 0.08 eV, or 22% of the largest."}, "with_the_guest_left_where_that_cut_finds_it": "the same form"}, "structure": {"about": "The lowest form at the boundary, relaxed in r²SCAN, in Å, from the guest outwards. The boundary is normal to z.", "cell": [[9.521, -3.298, 0.0], [7.617, 6.597, 0.0], [0.0, 0.0, 32.734]], "atoms": "Cu 0.00 0.00 0.00; Si 1.93 1.11 -0.71; Si -1.93 1.11 -0.71; Si 0.00 -2.23 -0.71; Si 0.00 0.01 -2.35; Si -1.97 -1.14 0.78; Si 1.98 -1.14 0.78; Si 0.00 2.28 0.78; Ni -3.81 -0.01 -0.13; Ni 1.91 -3.30 -0.13; Ni -1.91 -3.30 -0.13; Ni 1.90 3.30 -0.13; Ni -1.90 3.30 -0.13; Ni 3.81 0.00 -0.13; Ni 0.00 -2.18 -3.15; Ni -1.89 1.10 -3.15; Ni 1.90 1.10 -3.15; Si -1.90 -1.10 3.17; Si 1.91 -1.10 3.17; Si 0.00 2.20 3.17; Ni 0.00 0.00 4.04; Si -1.90 -1.10 -3.89; Si 0.00 -4.40 0.76; Si 1.91 -1.09 -3.89; Si -3.82 -2.21 -0.73; Si 3.82 -2.20 -0.73; Si 0.00 4.41 -0.73; Si -3.81 2.20 0.76; Si 3.81 2.21 0.76; Si 0.00 2.21 -3.89; Si -1.91 -3.30 -2.37; Si 1.91 -3.29 -2.37; Si -3.81 0.00 -2.37; Si 3.82 0.00 -2.37; Si -1.90 3.31 -2.37; Si 1.90 3.31 -2.37; Si 0.00 -2.20 4.62; Si -1.90 1.10 4.62; Si 1.91 1.10 4.62; Si 0.00 -4.39 3.16; Si -3.81 2.20 3.16; Si 3.81 2.20 3.16; Ni -3.81 -2.20 -3.17; Ni 3.81 -2.19 -3.17; Ni 0.00 4.41 -3.17; Ni -1.90 -3.30 4.04; Ni -3.81 0.00 4.04; Ni 1.91 -3.30 4.04; Ni -1.90 3.30 4.04; Ni 3.81 0.00 4.04; Ni 1.91 3.30 4.04; Si 0.00 -4.38 -3.88; Si 5.71 1.10 -0.71; Si -3.80 2.20 -3.88; Si -5.71 -1.10 0.76; Si 3.81 2.20 -3.88; Si 0.01 -2.18 -5.46; Si -1.90 1.11 -5.46; Si 1.91 1.11 -5.46; Si 0.01 0.01 6.27; Si -3.81 -2.20 4.62; Si 3.81 -2.20 4.62; Si 0.00 4.40 4.62; Ni -1.90 -1.09 -6.23; Ni 1.91 -1.09 -6.23; Ni 0.00 2.21 -6.23; Si -5.71 -1.10 3.16; Ni 5.71 1.11 -3.17; Si -5.71 -1.09 -3.89; Si 0.00 0.01 -7.00; Si -3.80 -2.19 -5.47; Si 3.81 -2.19 -5.47; Si 0.01 4.41 -5.47; Si -1.90 -3.29 6.27; Si -3.80 0.01 6.27; Si 1.91 -3.29 6.27; Si -1.90 3.31 6.27; Si 3.81 0.01 6.27; Si 1.91 3.31 6.27; Ni 0.01 -2.19 7.07; Ni -1.90 1.11 7.07; Ni 1.91 1.11 7.07; Si 5.71 1.10 4.62; Ni 0.00 -4.38 -6.23; Ni -3.80 2.21 -6.23; Ni 3.81 2.21 -6.23; Si -1.90 -3.29 -7.00; Si 1.91 -3.29 -7.00; Si -3.80 0.01 -7.00; Si 3.81 0.01 -7.00; Si -1.90 3.31 -7.00; Si 1.91 3.31 -7.00; Si 5.72 1.11 -5.47; Si -1.90 -1.09 7.79; Si 1.91 -1.09 7.79; Si 0.01 2.21 7.79; Ni -3.80 -2.19 7.07; Ni 3.81 -2.19 7.07; Ni 0.01 4.41 7.07; Ni -5.71 -1.09 -6.24; Si -1.90 -1.08 -8.58; Si 1.91 -1.08 -8.58; Si 0.01 2.21 -8.58; Si 0.01 -4.39 7.79; Si -3.80 2.21 7.79; Si 3.81 2.21 7.79; Ni 5.72 1.11 7.07; Ni 0.01 0.01 -9.31; Si 0.01 -2.19 9.38; Si -1.90 1.11 9.38; Si 1.91 1.11 9.38; Si 0.01 -4.38 -8.58; Si -3.80 2.21 -8.58; Si 3.81 2.21 -8.58; Si -5.71 -1.09 7.79; Ni -1.90 -3.28 -9.30; Ni 1.91 -3.28 -9.31; Ni -3.80 0.01 -9.31; Ni 3.82 0.01 -9.30; Ni -1.90 3.32 -9.30; Ni 1.91 3.31 -9.31; Si 0.01 -2.18 -10.11; Si -1.90 1.12 -10.11; Si 1.91 1.11 -10.11; Si -3.80 -2.19 9.38; Si 3.81 -2.19 9.38; Si 0.01 4.41 9.38; Si -5.71 -1.08 -8.59; Ni -1.90 -1.09 10.14; Ni 1.91 -1.09 10.14; Ni 0.01 2.21 10.14; Si 0.00 0.01 10.91; Si -3.80 -2.18 -10.11; Si 3.82 -2.18 -10.11; Si 0.01 4.41 -10.11; Si 5.72 1.11 9.38; Ni 0.00 -4.39 10.14; Ni -3.80 2.21 10.14; Ni 3.81 2.21 10.14; Si -1.90 -3.29 10.91; Si 1.91 -3.29 10.91; Si -3.80 0.01 10.91; Si 3.81 0.01 10.91; Si -1.90 3.31 10.91; Si 1.91 3.31 10.91; Si 5.72 1.11 -10.10; Ni -5.71 -1.09 10.14; Si 0.01 0.02 -11.76; Si -1.89 -3.28 -11.76; Si 1.92 -3.28 -11.76; Si -3.80 0.02 -11.76; Si 3.82 0.02 -11.76; Si -1.89 3.32 -11.76; Si 1.92 3.32 -11.76; Ni 0.01 -2.18 -12.33; Ni -1.89 1.12 -12.33; Ni 1.92 1.12 -12.33; Si -1.90 -1.09 12.49; Si 1.91 -1.09 12.49; Si 0.00 2.21 12.49; Ni -3.80 -2.18 -12.33; Ni 3.82 -2.18 -12.33; Ni 0.01 4.42 -12.33; Ni 0.00 0.01 13.21; Si 0.00 -4.38 12.49; Si -3.80 2.21 12.49; Si 3.81 2.21 12.49; Si -1.89 -1.08 -13.21; Si 1.92 -1.08 -13.21; Si 0.01 2.22 -13.21; Ni 5.72 1.12 -12.33; Ni -1.90 -3.29 13.21; Ni 1.91 -3.28 13.21; Ni -3.80 0.01 13.21; Ni 3.81 0.01 13.21; Ni -1.90 3.31 13.21; Ni 1.91 3.31 13.21; Si -5.71 -1.09 12.49; Si 0.01 -4.38 -13.21; Si -3.80 2.22 -13.21; Si 3.82 2.22 -13.21; Si 0.00 -2.19 14.01; Si -1.90 1.11 14.01; Si 1.91 1.11 14.01; Si -5.70 -1.08 -13.21; Si -3.80 -2.19 14.01; Si 3.81 -2.19 14.01; Si 0.00 4.41 14.01; Si 5.72 1.11 14.01; Si 0.01 0.02 15.67; Si -1.89 -1.08 -15.61; Si 1.92 -1.08 -15.61; Si 0.01 2.22 -15.61; Si -1.89 -3.28 15.67; Si 1.91 -3.28 15.67; Si -3.80 0.02 15.67; Si 3.82 0.02 15.67; Si -1.89 3.32 15.67; Si 1.91 3.32 15.67; Si 0.01 -4.38 -15.61; Si -3.80 2.22 -15.61; Si 3.82 2.22 -15.61; Ni 0.01 -2.18 16.24; Ni -1.89 1.12 16.24; Ni 1.91 1.12 16.24; Si -5.70 -1.08 -15.61; Ni -3.80 -2.18 16.24; Ni 3.82 -2.18 16.24; Ni 0.01 4.42 16.24; Ni 5.72 1.12 16.24"}, "run_times": ["relaxations with the learned potential PET-MAD, which propose the guest's sites, 3 runs (96 to 210 atoms): 64 to 204 s each on 16 vCPUs (AMD EPYC).", "r²SCAN relaxation, 2 runs (96 atoms): 52 to 77 s each on 8 vCPUs (AMD EPYC).", "r²SCAN single point, with a search for lower electronic states, in the DFT code, 2 runs (96 atoms): 416 to 832 s each on 8 vCPUs (AMD EPYC, Intel Xeon).", "PBEsol stresses of the perfect crystal, for its lattice, in the DFT code (3 atoms): 6 s on 16 vCPUs (AMD EPYC).", "PBEsol single point, with a search for lower electronic states, in the DFT code, 2 runs (96 atoms): 155 to 419 s each on 8 vCPUs (AMD EPYC, Intel Xeon).", "RPBE stresses of the perfect crystal, for its lattice, in the DFT code (3 atoms): 6 s on 16 vCPUs (AMD EPYC).", "RPBE single point, with a search for lower electronic states, in the DFT code, 2 runs (96 atoms): 210 to 265 s each on 8 vCPUs (AMD EPYC, Intel Xeon).", "r²SCAN relaxation, 2 runs (210 atoms): 12 to 20 s each on one H200.", "r²SCAN relaxation, 4 runs (210 atoms): 144 to 774 s each on 16 vCPUs (AMD EPYC, Intel Xeon).", "r²SCAN single point, with a search for lower electronic states, in the DFT code, in which at least one calculation stopped for want of memory (210 atoms): 977 s on 16 vCPUs (AMD EPYC).", "r²SCAN single point, with a search for lower electronic states, in the DFT code, 2 runs (210 atoms): 56 to 86 s each on one H200.", "r²SCAN single point, with a search for lower electronic states, in the DFT code (210 atoms): 1,653 s on 16 vCPUs (Intel Xeon).", "PBEsol single point, with a search for lower electronic states, in the DFT code (210 atoms): 361 s on 16 vCPUs (Intel Xeon).", "PBEsol single point, with a search for lower electronic states, in the DFT code (210 atoms): 24 s on one H200.", "RPBE single point, with a search for lower electronic states, in the DFT code (210 atoms): 1,180 s on 16 vCPUs (Intel Xeon).", "RPBE single point, with a search for lower electronic states, in the DFT code, 2 runs (210 atoms): 28 to 42 s each on one H200.", "r²SCAN single point, with a search for lower electronic states, in the DFT code (210 atoms): 98 s on one H100.", "PBEsol single point, with a search for lower electronic states, in the DFT code, 2 runs (210 atoms): 31 to 35 s each on one H100.", "RPBE single point, with a search for lower electronic states, in the DFT code (210 atoms): 35 s on one H100."]}